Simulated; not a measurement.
{"formula": "CeAg3Br7", "space_group": "Cm", "property": "band gap", "method": {"name": "HSE06, without phonons or spin–orbit coupling, but for the values that name the coupling", "program": "dft", "known_error": "In our three tests on gaps that end in an empty f level, HSE06 without spin–orbit coupling lay 0 to 1.1 eV above the measured optical gap."}, "notes": ["Coordinates of k are in the reciprocal axes of the conventional cell.", "The remaining notes are on the crystal's structure and ground state.", "r²SCAN leaves the 4f electron of trivalent Ce at the Fermi level, which can make an insulator a metal. A partly filled 4f shell has several states in r²SCAN, and a calculation can end in one that is up to 0.1 eV per atom above the lowest."], "caution": "The crystal's structure or ground state is in some doubt; see the notes after the results.", "structure": {"cell": {"a": 13.035, "b": 7.827, "c": 9.54, "beta": 134.17}, "sites": [["Ag", "2a", 0, 0, 0], ["Ag", "4b", 0.0245, 0.2817, 0.6055], ["Ce", "2a", 0.522, 0, 0.0988], ["Br", "2a", 0.4283, 0, 0.7315], ["Br", "2a", 0.5843, 0, 0.4547], ["Br", "2a", 0.9739, 0, 0.6966], ["Br", "4b", 0.2214, 0.2444, 0.2361], ["Br", "4b", 0.3218, 0.2596, 0.9584]], "relaxed_in": "r²SCAN+rVV10", "starting_structure": "a calculated one from the Alexandria database"}, "values": {"band_gap_eV": 1.18, "gap_type": "direct", "valence_top_at": "zone-boundary point k = (0, 0, 0.5)", "conduction_bottom_at": "zone-boundary point k = (0, 0, 0.5)", "least_direct_gap_eV": 1.18, "band_gap_with_spin_orbit_eV": 1.09}, "ground_state": {"method": "r²SCAN+rVV10", "program": "dft", "energy_above_hull_meV_per_atom": 79, "band_gap_eV": 0.36, "magnetic_order": "none"}, "notes_on_the_results": {"notes": ["The valence bands are as high at a point near k = (0.27, 0, 0.19), to within 0.01 eV.", "The gap with spin–orbit coupling is HSE06's, less the 0.09 eV that the coupling takes from the gap in r²SCAN on this structure.", "The remaining notes are on the crystal's structure and ground state.", "The crystal's relaxation moved far from the starting structure.", "Its Ce comes out tetravalent, with no moment, which is doubtful in a compound without N, O, F or Cl: in our tests Ce was trivalent in all 30 such compounds that had a gap and a measured structure, though most of their formulas ask for that. So the real crystal, if it exists, may have moments on Ce, and then a narrower gap or none, whatever the method's usual error."]}, "run_times": {"this_property": ["HSE06 single point with band energies (11 atoms, 45 k-points, bands at 6 k-points): 5.3 min on 16 vCPUs (Intel Xeon).", "r²SCAN single point, 2 runs (11 atoms): 23 s (3×3×3 k-mesh) and 33 s (108 k-points) on 4 vCPUs (Intel Xeon).", "r²SCAN single point with band energies (11 atoms, 4×4×4 k-mesh, bands at 136 k-points): 31 s on 16 vCPUs (Intel Xeon).", "r²SCAN single point with band energies (11 atoms, 4×4×4 k-mesh, bands at 28 k-points): 39 s on 4 vCPUs (Intel Xeon).", "r²SCAN+SOC single point with band energies (11 atoms, 45 k-points, with a search for the band edges over many further k-points): 84 s on 16 vCPUs (Intel Xeon).", "Together these used 2.0 vCPU-hours.", "Of these, the runs added for a study of the band edges with spin–orbit coupling (methods run: r²SCAN, r²SCAN+SOC) used 37 vCPU-minutes.", "A calculation may also rest on runs that weren't added for it."]}}